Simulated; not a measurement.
{"formula": "TiNb4Mn5", "space_group": "P4/mmm", "property": "electron–phonon coupling and superconductivity", "method": {"name": "Harmonic phonons and their coupling to the electrons by linear response in r²SCAN, without spin–orbit coupling, and then the isotropic Eliashberg equations, with an assumed μ* of 0.13, the conventional value (arXiv:cond-mat/9604124), which we take at the phonons' root mean square energy", "program": "dft", "known_error": "In our tests on 39 superconductors it gave 0.3 to 5.5 times the measured transition temperature, and typically 1.3 times, on 20 its λ was typically 1.5 times the value inferred from experiment, and a few metals that hardly superconduct, or don't, got transitions of up to 12 K."}, "notes": ["The mesh of phonons stands for a supercell 12 Å wide. The electrons' smearing of 0.4 eV, with which the phonons were calculated, can hide a weak charge-density wave. For the sums over the Fermi surface, the phonons and their coupling were interpolated onto a much denser mesh.", "With an eighth of the points on the mesh for the Fermi surface, λ comes out within 1%. The full mesh's density of states is within 3% of the converged one. The phonons' own mesh wasn't refined. At q = (0, 0, 0.5), q = (0.5, 0, 0.5) and q = (0.5, 0.5, 0.5) in the reciprocal axes of the cell that is given, where a distortion would double the primitive cell, the phonons are merely interpolated, so an instability there could be missed.", "A transition temperature of zero means that none was found down to 0.1 K."], "caution": "Some of these results are doubtful; see the notes after them.", "structure": {"cell": {"a": 3.036, "c": 15.151}, "sites": [["Ti", "1a", 0, 0, 0], ["Nb", "2g", 0, 0, 0.1958], ["Nb", "2g", 0, 0, 0.3986], ["Mn", "1d", 0.5, 0.5, 0.5], ["Mn", "2h", 0.5, 0.5, 0.0993], ["Mn", "2h", 0.5, 0.5, 0.2994]], "relaxed_in": "r²SCAN", "starting_structure": "a calculated one from the Alexandria database"}, "values": {"electron_phonon_coupling_lambda": 0.14, "lambda_by_the_element_that_moves": {"Ti": 0.01, "Nb": 0.05, "Mn": 0.07}, "three_lowest_branches_share_of_lambda_percent": 15, "most_strongly_coupled_share_of_the_zone_that_gives_half_of_lambda_percent": 30, "superconducting_temperature_K": 0.0, "superconducting_temperature_at_other_mu_star_K": {"0.10": 0, "0.16": 0}, "superconducting_temperature_anisotropic_K": 0.0, "sommerfeld_coefficient_with_phonon_enhancement_mJ_per_K2_per_mol_of_formula_units": 8.8, "states_of_both_spins_at_fermi_level_per_eV_per_atom": 0.33, "plasma_energy_eV": 4.8, "root_mean_square_fermi_speed_1e6_m_per_s": 0.61, "coupling_weighted_logarithmic_mean_phonon_energy_meV": 24, "coupling_weighted_root_mean_square_phonon_energy_meV": 28, "lambda_times_mean_square_phonon_energy_meV2": 110, "phonon_energy_below_which_half_of_lambda_lies_meV": 28, "highest_phonon_energy_meV": 42}, "ground_state": {"method": "r²SCAN", "program": "dft", "energy_above_hull_meV_per_atom": 56, "magnetic_order": "none"}, "notes_on_the_results": {"notes": ["The density of states is averaged over much less than 0.1 eV, and a mean over that range differs from it."]}, "run_times": {"this_property": ["r²SCAN single point, 2 runs (10 atoms): 6 s (64 k-points) and 26 s (676 k-points) on 4 vCPUs (Intel Xeon).", "r²SCAN relaxation (10 atoms, 288 k-points, 3 steps): 12 s on 4 vCPUs (Intel Xeon).", "r²SCAN DFPT electron–phonon coupling with its ground state, Boltzmann resistivity and Eliashberg equations (10 atoms, 432 k-points, 16-point q-mesh, 8,192-point fine k- and q-mesh): 21 min on 60 vCPUs (Intel Xeon).", "Together these used 21 vCPU-hours."]}}